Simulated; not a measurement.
{"guest": "Sn", "face": "NiAl(100)", "about": "Sn in place of Ni, from the face inwards. That bears on whether it gathers at the face of a growing film of NiAl, or is buried in it. The face was cut from the crystal with a = 2.88 Å, with Al outermost.", "method": "Plane-wave PAW DFT in VASP 6.6.1, with its usual datasets at 450 eV. rev-vdW-DF2 made the structures, from the proposals of the learned potential PET-MAD. RPBE, BEEF-vdW and r²SCAN+rVV10 are single points on those, with all lengths scaled to each one's own lattice. The face is an ideal one, in a small cell with no other defect, and energies are electronic unless they say otherwise. The slab is Al40Ni32, 11.5 Å thick with its lowest 24 atoms held, in a cell of 0.66 nm² by 25 Å. Its k-mesh is 3×3 for structures and 4×4 shifted for energies, which are extrapolated from a Gaussian smearing of 0.2 eV, and have a dipole correction. The slab's runs have no spin, and each state was tested for a magnet from one start in rev-vdW-DF2. Against rev-vdW-DF2's, lengths are +1.3% in RPBE, +0.7% in BEEF-vdW, -0.7% in r²SCAN+rVV10. The guest is counted from solid α-Sn, and the atom that it replaces from ferromagnetic solid Ni, which needn't be in equilibrium with this compound.", "search": "One Ni atom was replaced in each of 2 of its planes. At each site, PET-MAD relaxed 32 starts up to 1.5 Å off the site, and DFT the lowest one or two that stayed within 2.4 Å of it and left the other atoms on theirs. Any structure in which whole planes of the film had slid was set aside, even if lower, since these values are for the unfaulted film. The guest may be lower between the atoms, on top of the face, or where a neighbour has filled the site, none of which is sought here, and nor is any barrier.", "known_errors": ["Our check against measurements, mostly quoted ones, had only lone atoms in pure metals, with no halogen and only two on a lattice site. It added the interstitials' zero-point energies. For the deepest H's energy against the enthalpy of solution in the bulk, in 14 cases (H), rev-vdW-DF2 was off by a mean 0.11 eV (24% of their mean size), and by 21% in the changes between them, which met our mark. The first figure is 42% in RPBE, 52% in BEEF-vdW and 23% in r²SCAN+rVV10. For the face's state against the deepest, beside the enthalpy of segregation, in 15 cases (C, S, Si and H), rev-vdW-DF2 was off by a mean 0.29 eV (23% of their mean size), and by 56% in the changes between them, which missed our mark. The first figure is 25% in RPBE, 25% in BEEF-vdW and 30% in r²SCAN+rVV10. Those on a lattice site were off by 0.70 eV (50%) and 0.75 eV (79%), against measurements that we had marked beforehand as weak.", "In random samples, the differences between a case's states and tops moved by a mean 0.01 eV (1% of their mean size) and at most 0.10 eV, in 174 cases, with two more k-points each way in rev-vdW-DF2. Lone atoms' formation energies then moved by a mean 0.01 eV (1% of their mean size) and at most 0.14 eV, in 171 cases. The Bader charges' grid wasn't tested.", "Our DFT code, a second code with its own datasets, differed on the energies between states and tops by a mean 0.02 eV (1% of their mean size) and at most 0.14 eV, in 122 cases, and in r²SCAN+rVV10 by a mean 0.02 eV (1% of their mean size) and at most 0.15 eV, in 122 cases. It didn't repeat the formation energies.", "On lattice sites, a larger slab moved those differences in rev-vdW-DF2 by a mean 0.11 eV (13% of their mean size) and at most 0.53 eV, in 18 cases, and the formation energies by a mean 0.09 eV (5% of their mean size) and at most 0.59 eV, in 20 cases.", "Between the atoms, a larger slab moved those differences in rev-vdW-DF2 by a mean 0.08 eV (4% of their mean size) and at most 0.37 eV, in 9 cases, and the formation energies by a mean 0.05 eV (4% of their mean size) and at most 0.20 eV, in 9 cases.", "With three times the starts, on the same potential, 1 of 119 states and 1 of 15 tops were new or over 0.05 eV lower."], "sites": [{"site_under_the_outermost_atoms_Å": 1.4, "outcome": "No minimum was found with the guest on that site. DFT's starts ended 2 with the guest over 2.4 Å from the site."}, {"site_under_the_outermost_atoms_Å": 4.3, "the_guest_lies": "in the site", "formation_energy_eV": {"rev-vdW-DF2": 3.52, "RPBE": 3.47, "BEEF-vdW": 3.57, "r²SCAN+rVV10": 3.77, "range": "0.30 eV, 8% of their mean size", "signs": "agree"}, "in_rev-vdW-DF2": {"move_off_the_site_Å": 0.21, "height_over_the_clean_face's_outermost_atoms_Å": -4.1, "nearest_neighbours_Å": {"Ni": [2.63, 2.84, 2.84, 2.84, 2.85, 3.04], "Al": [2.72, 2.72, 2.72, 2.72, 2.74, 2.74, 2.74, 2.74]}, "bader_charge_e": -0.97, "largest_move_of_a_film_atom_Å": 0.47, "it_and_its_neighbours_Å": "Sn 0.00 0.00 -4.10; Ni 0.00 0.00 -1.47; Al -2.14 0.00 -5.78; Al 0.00 -2.14 -5.78; Al 0.00 2.14 -5.78; Al 2.14 0.00 -5.78; Al 2.28 0.00 -2.58; Al 0.00 2.28 -2.58; Al -2.28 0.00 -2.59; Al 0.00 -2.28 -2.59; Ni -2.01 2.01 -4.20; Ni 2.01 -2.01 -4.20; Ni -2.01 -2.01 -4.20; Ni 2.01 2.01 -4.20; Ni 0.00 0.00 -7.14"}}], "doubts": ["Some of these results are doubtful; see the notes after them."], "notes_on_the_results": {"doubts": ["The clean slab may be a magnet, as its test with spin gave no usable energy."]}, "run_times": ["rev-vdW-DF2 single points on a crystal at several volumes in VASP, 3 runs (1 to 2 atoms): 356 to 444 s each on 16 vCPUs (AMD EPYC).", "RPBE single points on a crystal at several volumes in VASP, 3 runs (1 to 2 atoms): 28 to 41 s each on 16 vCPUs (AMD EPYC, Intel Xeon).", "BEEF-vdW single points on a crystal at several volumes in VASP, 3 runs (1 to 2 atoms): 380 to 406 s each on 16 vCPUs (AMD EPYC, Intel Xeon).", "r²SCAN+rVV10 single points on a crystal at several volumes in VASP, 3 runs (1 to 2 atoms): 86 to 303 s each on 16 vCPUs (AMD EPYC).", "a search with the learned potential PET-MAD, 3 runs (72 atoms): 48 to 94 s each on 16 vCPUs (AMD EPYC, Intel Xeon).", "rev-vdW-DF2 relaxation of a slab in VASP, with the learned potential PET-MAD choosing the steps, 5 runs (72 atoms): 341 to 2,358 s each on 16 vCPUs (AMD EPYC, Intel Xeon).", "rev-vdW-DF2 single point on a slab in VASP, with Bader's charges by critic2, 4 runs (72 atoms): 515 to 855 s each on 16 vCPUs (AMD EPYC, Intel Xeon).", "RPBE, BEEF-vdW and r²SCAN+rVV10 single points on a slab in VASP, 2 runs (72 atoms): 2,121 to 5,462 s each on 16 vCPUs (Intel Xeon).", "rev-vdW-DF2 test for spin in VASP, 2 runs (72 atoms): 5,121 to 5,463 s each on 16 vCPUs (AMD EPYC)."]}